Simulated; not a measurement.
{"formula": "MgSiAs2", "space_group": "I-42d", "property": "barrier to an ion's migration", "of": {"ion": "Mg", "charge": 2, "mechanism": "vacancy", "path": "the easiest"}, "method": {"name": "r²SCAN in a supercell, on paths from nudged elastic bands in the learned potential PET-MAD", "program": "The DFT code, with UPET 0.3.1 and ASE 3.30 for the paths", "known_error": "For doubly charged ions in crystals without moments we have compared only four barriers with measurements, which plain r²SCAN missed by 0.1 to 0.3 eV, three of them too low."}, "notes": ["The barrier is the least energy, above the lowest form of one isolated vacancy, at which the hops that were found join into an endless path. The energy to make the vacancy, its binding to other defects, and zero-point motion are left out.", "The supercell has 64 atoms and repeats every 11.8 Å, with the crystal's lattice held. The vacancy is made by removing Mg²⁺, against a uniform background charge, so no polaron goes with it.", "The potential's own values, the neighbours at the saddle and the size corrections come from structures that the learned potential PET-MAD relaxed and DFT didn't. The potential was trained on r²SCAN, and has no notion of charge.", "Each energy has its own size correction, for the strain between the defect and its periodic copies, which the potential finds in a cell of 320 atoms. By a sum over point charges, the charge's interaction with its copies makes the barrier too high by about 0.6 eV divided by the static permittivity, which wasn't calculated.", "The search follows a limited number of forms and hops, and can miss a lower path.", "Fixed settings of the search for hops, unless a run says otherwise: BFGS relaxes the defect's forms to 0.015 eV/Å or for 150 steps, whichever comes first. A band starts with 5 to 9 images between its ends, and has springs of 1 eV/Å² and the improved tangent. FIRE moves it to 0.3 eV/Å or for 25 steps, and then, with its top image climbing and looser limits for the others, to 0.04 eV/Å or for 80 steps. A band that passes a resting place is split there. A top image that hasn't settled is then moved on its own, by BFGS. A hop is given up if its ends relax to other places, if over 0.12 eV/Å is left on its top image, or if an atom jumps over 2.2 Å between images. In a larger cell BFGS relaxes each form and saddle to 0.01 eV/Å or for 110 steps, with a saddle kept from moving along its band. Any band still running 120 minutes into the search is stopped, and so is any relaxation at 180 minutes.", "Fixed settings of DFT's correction of a hop: it takes up to 10 quasi-Newton steps, which start from the potential's force constants and move no atom over 0.2 Å. They end once the next is predicted to change the energy by under 0.02 eV, or 0.06 after the last that is allowed, and that change is added. A saddle whose first forces reach 0.15 eV/Å (rms) is also tested by a step off it.", "The remaining notes are on the crystal's structure and ground state.", "The gap in r²SCAN is typically 20 to 30% too narrow, by our tests."], "caution": "Some of these results are doubtful; see the notes after them.", "values": {"barrier_eV": 0.54, "path_crosses_the_crystal": "in all three directions", "hops_calculated_in_DFT": [{"between": "two Mg sites", "length_Å": 3.99, "direction": "along ⟨201⟩", "saddle_above_the_lowest_form_eV": 0.54}], "neighbours_of_the_moving_ion": {"at_the_limiting_saddle": "3 As at 2.52 to 2.67 Å, 2 more As at 2.95 to 3.03 Å and 2 Si at 3.18 Å", "nearest_other_atom_there": "As at 3.63 Å", "nearest_As_there_had_they_not_moved": "2.33 to 2.82 Å", "nearest_As_when_it_is_on_its_lattice_site": "4 at 2.62 Å"}, "size_correction_in_the_barrier_eV": -0.02, "by_the_learned_potential_alone": {"barrier_eV": 0.53, "energies_along_the_limiting_hop_without_size_correction_eV": [0.01, 0.17, 0.35, 0.47, 0.55, 0.44, 0.33, 0.14, 0.0], "limiting_hop_bows_by_Å": 0.7}}, "structure": {"cell": {"a": 5.917, "c": 10.686}, "sites": [["Mg", "4a", 0, 0, 0], ["Si", "4b", 0, 0, 0.5], ["As", "8d", 0.2865, 0.25, 0.125]], "relaxed_in": "r²SCAN", "starting_structure": "a calculated one from the Materials Project"}, "ground_state": {"method": "r²SCAN", "program": "dft", "energy_above_hull_meV_per_atom": 0, "magnetic_order": "none"}, "notes_on_the_results": {"notes": ["For the vacancy and the saddle, DFT's energy is that of a structure which the potential relaxed and DFT didn't, since DFT's forces on it were already small.", "On the potential's vacancy and saddle, r²SCAN found forces of 0.06 eV/Å (rms), so small that the energy to be gained by relaxing was only estimated.", "In the supercell the potential has 0.55 eV for the saddle that limits its own easiest path, and on the same structures, with no atom moved, a second potential, PET-OMat, has 0.50 eV."]}, "run_times": {"this_property": ["The learned potential PET-MAD, relaxations and nudged elastic bands for a vacancy's hops (63 atoms, at least 1 path, minima and saddles relaxed again with 319 atoms): 1.9 min on 16 vCPUs (AMD EPYC).", "The learned potential PET-MAD, finite-difference Hessian to precondition DFT's steps, 2 runs (63 atoms): 72 to 74 s each on 4 vCPUs (AMD EPYC).", "r²SCAN single point, 2 runs (63 atoms, 1 k-point, charged cell): 55 s each on 4 vCPUs (AMD EPYC).", "Together these used 48 vCPU-minutes."]}}